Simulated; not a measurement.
{"formula": "C5H11O6P", "space_group": "P-1", "property": "spin–orbit splittings at the band edges", "method": {"name": "r²SCAN with spin–orbit coupling", "program": "dft", "known_error": "In our tests on 11 semiconductors with no atom heavier than tellurium, r²SCAN's split-off energies were typically 5% under the measured ones (in Carrier and Wei, arXiv:cond-mat/0403409), while its gaps are usually too narrow, and its spin splittings have had only one test against measurement (Sakano et al., arXiv:1205.3005)."}, "notes": ["The bands, and so the gap, were made self-consistent with spin–orbit coupling, with no atom moved.", "The crystal has an inversion, which with time reversal keeps every level twofold, so no band's spins are split.", "Coordinates of k are in the reciprocal axes of the conventional cell.", "The remaining notes are on the crystal's structure and ground state.", "In a crystal of molecules, the gap in r²SCAN+rVV10 was typically 35 to 45% narrower than by G₀W₀ in our tests."], "values": {"r²SCAN_gap_without_the_coupling_eV": 5.93, "r²SCAN_gap_with_the_coupling_eV": 5.93, "valence_top_at": "zone-boundary point k = (0.5, 0, 0.5)", "conduction_bottom_at": "Γ", "valence_spin_splitting_meV": 0, "valence_spin_splitting_coefficient_α_eV_Å": 0, "conduction_spin_splitting_meV": 0, "conduction_spin_splitting_coefficient_α_eV_Å": 0}, "structure": {"cell": {"a": 6.725, "b": 6.943, "c": 8.868, "alpha": 89.44, "beta": 77.58, "gamma": 80.36}, "sites": [["C", "2i", 0.0417, 0.3705, 0.248], ["C", "2i", 0.0508, 0.2172, 0.3725], ["C", "2i", 0.181, 0.5272, 0.7406], ["C", "2i", 0.2126, 0.6444, 0.1719], ["C", "2i", 0.3027, 0.167, 0.0641], ["H", "2i", 0.005, 0.7117, 0.5133], ["H", "2i", 0.0746, 0.7469, 0.1608], ["H", "2i", 0.1905, 0.4298, 0.8365], ["H", "2i", 0.2079, 0.1396, 0.3622], ["H", "2i", 0.2397, 0.4479, 0.63], ["H", "2i", 0.2887, 0.5776, 0.0588], ["H", "2i", 0.295, 0.0277, 0.1215], ["H", "2i", 0.3175, 0.7221, 0.2152], ["H", "2i", 0.3408, 0.1395, 0.9399], ["H", "2i", 0.4208, 0.2356, 0.0996], ["H", "2i", 0.4852, 0.8532, 0.4072], ["P", "2i", 0.3097, 0.8474, 0.6434], ["O", "2i", 0.0743, 0.9268, 0.6474], ["O", "2i", 0.1061, 0.2916, 0.0974], ["O", "2i", 0.1663, 0.4996, 0.2837], ["O", "2i", 0.3122, 0.6699, 0.7544], ["O", "2i", 0.4067, 0.0043, 0.6946], ["O", "2i", 0.4121, 0.759, 0.4792]], "relaxed_in": "r²SCAN+rVV10", "starting_structure": "a measured one from the Crystallography Open Database"}, "ground_state": {"method": "r²SCAN+rVV10", "program": "dft", "energy_above_hull_meV_per_atom": 203, "magnetic_order": "none"}, "notes_on_the_results": {"notes": ["Without the coupling, neither edge is a threefold level that lies clear of the other bands, so no split-off energy is given."]}, "run_times": {"this_property": ["r²SCAN single point, 2 runs (46 atoms): 7 s (24 k-points) and 15 s (120 k-points) on 16 vCPUs.", "r²SCAN single point with band energies, 3 runs (46 atoms, 24 k-points): from 8 s (bands at 15 k-points) to 19 s (bands at 107 k-points) on 16 vCPUs (AMD EPYC), summing to 36 s.", "r²SCAN+SOC single point with band energies (46 atoms, 24 k-points, with a search for the band edges over many further k-points): 23 s on 16 vCPUs (AMD EPYC).", "Together these used 22 vCPU-minutes."]}}